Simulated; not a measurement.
{"formula": "FeAl2Si2", "space_group": "C2/m", "property": "band gap", "method": {"name": "HSE06, without phonons or spin–orbit coupling", "program": "dft", "known_error": "In our tests HSE06 closed several narrow gaps, of up to 0.3 eV, and an optical one of 0.75 eV. A zero can also be false where the real crystal has a lower symmetry."}, "notes": ["The remaining notes are on the crystal's structure and ground state.", "r²SCAN puts the magnetic metals Cr, Fe and Co too low in energy beside many of their compounds, so one that has been made can seem unstable, most of all where that element is among its competing phases."], "caution": "The crystal's structure or ground state is in some doubt; see the notes after the results.", "structure": {"cell": {"a": 8.459, "b": 3.655, "c": 11.554, "beta": 128.71}, "sites": [["Fe", "4i", 0.1187, 0, 0.3098], ["Al", "4i", 0.4271, 0, 0.8448], ["Al", "4i", 0.4095, 0, 0.3163], ["Si", "4i", 0.1942, 0, 0.9104], ["Si", "4i", 0.1787, 0, 0.5376]], "relaxed_in": "r²SCAN", "starting_structure": "a calculated one from the Alexandria database"}, "values": {"band_gap_eV": 0.0}, "ground_state": {"method": "r²SCAN", "program": "dft", "energy_above_hull_meV_per_atom": 57, "band_gap_eV": 0.0, "magnetic_order": "none"}, "notes_on_the_results": {"notes": ["The remaining notes are on the crystal's structure and ground state.", "The crystal's relaxation moved far from the starting structure."]}, "run_times": {"this_property": ["HSE06 single point with band energies (10 atoms, 120 k-points, bands at 5 k-points): 87 s on 16 vCPUs (Intel Xeon)."]}}